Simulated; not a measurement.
{"formula": "Mn3Fe2O8", "space_group": "Pmn2_1", "property": "refractive index and optical absorption", "method": {"name": "r²SCAN+U by independent particles, moved to HSE06's gap, without excitons, local fields, phonons or spin–orbit coupling", "program": "dft", "known_error": "We have no test on magnets, and in our tests on 54 other crystals with direct gaps over 1.2 eV, it missed the refractive index measured below the gap by 3% on average."}, "notes": ["HSE06 can hold up moments and open a false gap in a compound that is really a metal, as many with one d electron or a mixed valence are.", "The onsets share the error of HSE06's gap. In our tests on 44 magnetic insulators of 3d metals, HSE06 missed the measured gap, mostly an edge of absorption, by 0.7 eV on average, and was usually too wide.", "The remaining notes are on the crystal's structure and ground state.", "In our tests on oxides, the gap in r²SCAN with a U missed measured ones by 0.5 eV on average, and was about as often too wide as too narrow.", "r²SCAN+U can choose the wrong magnetic order, or give one to a crystal that really has none."], "caution": "Some of these results are doubtful; see the notes after them.", "values": {"refractive_index_at_long_wavelengths": 3.18, "electronic_permittivity": 10.1, "refractive_index_at_589_nm": 2.13, "refractive_index_at_589_nm_by_polarisation": {"along a": 2.68, "along b": 1.78, "along c": 2.11}, "birefringence_at_long_wavelengths": 0.89, "birefringence_at_589_nm": 0.894, "abbe_number": null, "onset_of_direct_absorption_at_1_per_μm_eV": 0.62, "onset_above_band_gap_eV": 0.17, "onset_of_direct_absorption_at_10_per_μm_eV": 0.68, "direct_absorption_at_589_nm_per_μm": 16, "efficiency_of_an_ideal_solar_cell_0.5_μm_thick_by_direct_absorption_percent": 11.1}, "structure": {"cell": {"a": 5.728, "b": 5.139, "c": 9.188}, "sites": [["Mn", "2a", 0, 0.1849, 0], ["Mn", "4b", 0.2434, 0.3213, 0.4947], ["Fe", "2a", 0, 0.8067, 0.6736], ["Fe", "2a", 0, 0.8149, 0.2889], ["O", "2a", 0, 0.1727, 0.3852], ["O", "2a", 0, 0.4534, 0.6119], ["O", "2a", 0, 0.5552, 0.1132], ["O", "2a", 0, 0.8276, 0.8798], ["O", "4b", 0.2285, 1.0022, 0.1192], ["O", "4b", 0.2442, 0.3454, 0.8913]], "relaxed_in": "r²SCAN+U (U = 1.7 eV on Mn and 2.5 eV on Fe)", "starting_structure": "a guess, made by putting other elements into another crystal's structure, and relaxing or resizing it with learned potentials"}, "ground_state": {"method": "r²SCAN+U", "program": "dft", "energy_above_hull_meV_per_atom": 35, "magnetic_order": "ferrimagnetic"}, "notes_on_the_results": {"notes": ["Every transition is moved up by 0.37 eV, which makes the least direct gap 0.57 eV, as in HSE06. The band gap in HSE06 is 0.45 eV, and without phonons nothing is absorbed between the two.", "The transition across r²SCAN+U's least direct gap, at Γ, is forbidden or nearly so: its Kane energy 2|p|²/m is under 0.01 eV. No transition at that point up to 3.0 eV higher has a mean Kane energy of 1 eV.", "The polarisations' onsets lie close together: their spread, from where one reaches 1 per μm to where all do, is 0.06 eV.", "Up to 8 eV, the mean ε₂, smoothed by 0.1 eV, has peaks of 8.8 at 0.8 eV, 5.2 at 1.9 eV, 4.4 at 3.3 eV and 6.6 at 5.4 eV.", "Light of 589 nm lies above the direct gap, so the index there is the real part of a complex one, which we haven't tested and which can change fast with the wavelength. The mean index doesn't rise from 656 nm to 486, where it is 2.86 and 2.58, so it has no Abbe number.", "Sunlight (AM1.5G) offers 66.8 mA/cm² above the band gap of 0.45 eV, of which a film 500 nm thick on a mirror, with no reflection at its front, absorbs 61.7 by direct transitions. With only the radiative loss of a perfect absorber with that gap, a film's efficiency would be 11.1%. That is as uncertain as the absorption near the edge.", "The shift exceeds the gap that it corrects, so the strength of the absorption near the edge is uncertain. Where that absorption is strong, the index is uncertain too, even at long wavelengths. In a magnet one shift for all transitions is crude, and those within an ion's own shell, which colour many such crystals, are missing."]}, "run_times": {"this_property": ["HSE06 single point with band energies, 3 runs (26 atoms, 24 k-points, spin-polarised): from 76 s to 92 s (both of those: bands at 6 k-points) on 16 vCPUs, summing to 4.2 min.", "PBEsol+U single point, 2 runs (26 atoms, 12 k-points, spin-polarised): 14 to 15 s each on 4 vCPUs (AMD EPYC).", "PBEsol+U search for the lowest filling of the orbitals (26 atoms, 12 k-points, spin-polarised, light settings): 89 s on 4 vCPUs (AMD EPYC).", "r²SCAN+U single point with independent-particle optics (26 atoms, 150 k-points, 75-point k-mesh for the optics, 241 bands, k·p interpolation between the k-points, spin-polarised): 89 s on 16 vCPUs (AMD EPYC).", "r²SCAN+U single point with independent-particle optics (26 atoms, 150 k-points, 1 k-point for the optics, 80 empty bands, spin-polarised): 75 s on 16 vCPUs (AMD EPYC).", "Together these used 2.0 vCPU-hours."]}}